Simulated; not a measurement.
{"formula": "TlLuS2", "space_group": "P6_3/mmc", "property": "relaxed structure and formation energy", "method": {"name": "r²SCAN+rVV10", "program": "our DFT code"}, "notes": ["A learned potential took the relaxation's first steps, and DFT finished it. No distortion of lower symmetry was looked for, except any that an order of spins or orbitals brings, so the crystal may be unstable against one.", "The values with spin–orbit coupling rest on a further run, with no atom moved. All the others leave it out. In our tests on six compounds, our DFT code and VASP differed by 0.01 eV per atom on average in the coupling's effect on the formation energy.", "The hull is built from a list of measured and predicted phases of these elements, in the same method. Most of those were relaxed by a learned potential and then loosely by DFT, which in a few left the potential's cell as it was.", "Without spin–orbit coupling, which lowers free atoms of Tl, Pb, Bi and Po, the cohesive energy is too high.", "The gap in r²SCAN+rVV10 is typically 20 to 30% too narrow, by our tests.", "With spin–orbit coupling a gap in r²SCAN+rVV10 is usually too narrow, so it needn't be nearer the real one than the gap without."], "values": {"formation_energy_eV_per_atom": -1.691, "energy_above_hull_meV_per_atom": 0, "cohesive_energy_eV_per_atom": 4.96, "band_gap_eV": 1.34, "gap_is_direct": false, "least_direct_gap_eV": 2.63, "density_g_per_cm3": 7.51, "volume_Å3_per_atom": 24.52, "magnetic_order": "none", "formation_energy_with_spin_orbit_eV_per_atom": -1.65, "band_gap_with_spin_orbit_eV": 1.12, "least_direct_gap_with_spin_orbit_eV": 2.47, "dimensions_of_bonding": 3, "is_polar": false, "nearest_neighbours_Å": {"Lu–S": 2.68, "Tl–S": 3.2}, "neighbours": {"Tl": "6 S at 3.20 Å [TlS₆ trigonal prism]", "Lu": "6 S at 2.68 Å [LuS₆ octahedron]", "S": "3 Lu at 2.68 Å and 3 Tl at 3.20 Å"}, "shortest_distances_of_other_pairs_Å": {"Tl–Tl": 3.89, "Lu–Lu": 3.89}, "lowest_mixture_of_other_formulas": [{"formula": "Tl3LuS3", "space_group": "P2_1/m", "share_of_atoms": 0.583, "formation_energy_eV_per_atom": -1.154, "structure_is_by_analogy": true}, {"formula": "Lu2S3", "space_group": "Fddd", "share_of_atoms": 0.417, "formation_energy_eV_per_atom": -2.335, "structure_is_by_analogy": true}], "energy_above_that_mixture_meV_per_atom": -45}, "structure": {"cell": {"a": 3.889, "c": 14.977}, "sites": [["Tl", "2c", "1/3", "2/3", 0.25], ["Lu", "2a", 0, 0, 0], ["S", "4f", "1/3", "2/3", 0.5981]], "relaxed_in": "r²SCAN+rVV10", "before_relaxation": {"source": "a calculated one from the Alexandria database", "space_group": "P6_3/mmc", "cell": {"a": 3.936, "c": 15.103}, "sites": [["Tl", "2c", "1/3", "2/3", 0.25], ["Lu", "2a", 0, 0, 0], ["S", "4f", "1/3", "2/3", 0.5968]]}}, "notes_on_the_results": {"notes": ["Through its 6 S, Tl shares edges with 6 Tl and 6 Lu, and corners with 6 Lu. Through its 6 S, Lu shares edges with 6 Tl and 6 Lu, and corners with 6 Tl.", "The formation energy is relative to hcp Tl, hcp Lu (ferromagnetic in r²SCAN+rVV10, unlike the real metal; the moments lower that metal by about 25 meV per Lu atom) and orthorhombic S₈.", "Another structure of this formula, one from the Materials Project in space group R-3m, lies 1 meV per atom above the crystal, which counts as a tie, and has nearly the same volume.", "The relaxed crystal is itself among the listed phases, one built by analogy with a form of TlScS₂.", "No moments survive from a start with parallel spins.", "The band gap is indirect, from Γ to K. The least direct gap lies at M."], "on_the_method": {"known_error": "On compounds with a large volume per atom in our tests, it missed measured formation enthalpies by 0.06 eV per atom and volumes by 1.7% on average. Its competing phases and elements may have used any of our builds. Put on one zero, their energies agreed within 0.13 meV per atom in nine of ten, but about one magnetic run in fifty ended in another state."}}, "run_times": {"relaxation_and_ground_state": ["The learned potential PET-MAD, first guess at the structure, which DFT may not use (8 atoms): 14 s on 4 vCPUs (AMD EPYC).", "Our DFT code, r²SCAN+rVV10 single point, 2 runs (8 atoms): 10 s (50 k-points) and 18 s (72 k-points, spin-polarised) on 4 vCPUs (Intel Xeon).", "Our DFT code, r²SCAN+rVV10 relaxation (8 atoms, 72 k-points, 6 steps): 16 s on 4 vCPUs (Intel Xeon).", "Our DFT code, r²SCAN+rVV10 relaxation (8 atoms, 300 k-points, 4 steps): 6 s on 16 vCPUs (Intel Xeon).", "Our DFT code, r²SCAN+rVV10 single point with band energies, 3 runs (8 atoms, 72 k-points): from 8 s (bands at 10 k-points) to 16 s (bands at 57 k-points) on 4 vCPUs (Intel Xeon), summing to 35 s.", "Our DFT code, r²SCAN+rVV10+SOC single point with band energies (8 atoms, 50 k-points, bands at 9 k-points): 26 s on 4 vCPUs (Intel Xeon).", "Our DFT code, r²SCAN+rVV10+SOC single point with band energies (8 atoms, 50 k-points, with a search for the band edges over many further k-points): 11 s on 16 vCPUs (Intel Xeon).", "Together these used 12 vCPU-minutes."]}}